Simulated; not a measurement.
{"formula": "Pd4Zn3", "space_group": "R-3", "property": "plasma frequency and Fermi velocity", "method": {"name": "r²SCAN", "program": "The DFT code and BoltzTraP2 26.3.1", "known_error": "In our tests on 28 metals, its plasma frequencies missed the measured ones by 13% in the median and were mostly too high, most of all in the magnets Fe and FeSn, at 1.7 and 2.6 times the measured."}, "notes": ["BoltzTraP2 interpolated the bands from 4123 irreducible k-points. The sums over the Fermi surface are at 300 K, without spin–orbit coupling. The plasma frequency is Drude's, unscreened. All electrons are taken to have one mean free path λ, which isn't calculated. Correlations that make electrons heavier are left out."], "values": {"plasma_frequency_eV": 4.88, "rms_fermi_velocity_1e5_m_per_s": 5.59, "resistivity_times_mean_free_path_1e-16_ohm_m2": 13.0, "lowest_plasma_frequency_eV": 4.27, "highest_plasma_frequency_eV": 5.16, "resistivity_times_mean_free_path_along_best_axis_1e-16_ohm_m2": 12.0, "resistivity_times_mean_free_path_along_worst_axis_1e-16_ohm_m2": 15.6}, "structure": {"cell": {"a": 11.355, "c": 5.304}, "sites": [["Pd", "3a", 0, 0, 0], ["Pd", "3b", 0, 0, 0.5], ["Pd", "18f", 0.0498, 0.2473, 0.1726], ["Zn", "18f", 0.0476, 0.2316, 0.6798]], "relaxed_in": "r²SCAN", "starting_structure": "a calculated one from the Alexandria database"}, "ground_state": {"method": "r²SCAN", "program": "dft", "energy_above_hull_meV_per_atom": 13, "magnetic_order": "none"}, "notes_on_the_results": {"notes": ["The plasma frequency is 5.16 eV in the ab plane and 4.27 along c, with a root mean square of 4.88. On their own k-mesh, these sums have 0.41 states per eV and atom at the Fermi level.", "The resistivity times λ is 12.0 × 10⁻¹⁶ Ω m² in the ab plane and 15.6 along c, with a harmonic mean of 13.0."]}, "run_times": {"this_property": ["r²SCAN single point with band energies, 14 runs (14 atoms, 256 k-points): from 12 s (bands at 86 k-points) to 41 s (bands at 596 k-points) on 16 vCPUs (AMD EPYC), summing to 7.7 min.", "BoltzTraP2, band interpolation and Boltzmann transport, 4 runs (14 atoms, 7 bands): from 7 s (86 irreducible k-points) to 18 s (1,462 irreducible k-points) on 4 vCPUs (Intel Xeon), summing to 43 s.", "BoltzTraP2, band interpolation and Boltzmann transport (14 atoms, 7 bands, 4,123 irreducible k-points): 56 s on 32 vCPUs (AMD EPYC).", "Together these used 2.6 vCPU-hours."]}}